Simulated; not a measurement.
{"formula": "VN", "space_group": "P-6m2", "property": "relaxed structure and formation energy", "method": {"name": "r²SCAN", "program": "dft", "known_error": "On compounds other than oxides and halides in our tests, it missed measured formation enthalpies by 0.06 eV per atom and volumes by 1.6% on average. Its competing phases and elements may have used any of our builds. Put on one zero, their energies agreed within 0.13 meV per atom in nine of ten, but about one magnetic run in fifty ended in another state."}, "notes": ["A learned potential took the relaxation's first steps, and DFT finished it. No distortion of lower symmetry was looked for, except any that an order of spins or orbitals brings, so the crystal may be unstable against one.", "The hull is built from a list of measured and predicted phases of these elements, in the same method. Most of those were relaxed by a learned potential and then loosely by DFT, which in a few left the potential's cell as it was.", "In our tests the cohesive energies of 22 transition metals missed by 0.4 eV per atom on average, and a compound carries its elements' errors in proportion.", "The states at the Fermi level are averaged over about 0.1 eV.", "The formation energy is relative to bcc V and N₂ molecules.", "The relaxed crystal is itself among the listed phases, one from the Materials Project."], "caution": "Some of these results are doubtful; see the notes after them.", "structure": {"cell": {"a": 2.727, "c": 2.634}, "sites": [["V", "1a", 0, 0, 0], ["N", "1d", "1/3", "2/3", 0.5]], "relaxed_in": "r²SCAN", "before_relaxation": {"source": "a calculated one from the Materials Project", "space_group": "P-6m2", "cell": {"a": 2.734, "c": 2.641}, "sites": [["V", "1a", 0, 0, 0], ["N", "1d", "1/3", "2/3", 0.5]]}}, "values": {"formation_energy_eV_per_atom": -1.355, "energy_above_hull_meV_per_atom": 0, "cohesive_energy_eV_per_atom": 6.09, "band_gap_eV": 0.0, "states_at_fermi_level_per_eV_per_atom": 0.1, "unenhanced_sommerfeld_coefficient_mJ_per_K2_per_mol_of_atoms": 0.24, "density_g_per_cm3": 6.36, "volume_Å3_per_atom": 8.48, "magnetic_order": "none", "dimensions_of_bonding": 3, "is_polar": false, "nearest_neighbours_Å": {"V–N": 2.05}, "neighbours": {"V": "6 N at 2.05 Å and 8 V (2 at 2.63 and 6 at 2.73 Å) [VN₆ trigonal prism]", "N": "6 V at 2.05 Å"}, "lowest_mixture_of_other_formulas": [{"formula": "V5N6", "space_group": "P6_3/mcm", "share_of_atoms": 0.688, "formation_energy_eV_per_atom": -1.174, "structure_is_by_analogy": true}, {"formula": "V3N2", "space_group": "R-3c", "share_of_atoms": 0.312, "formation_energy_eV_per_atom": -1.151, "structure_is_by_analogy": true}], "energy_above_that_mixture_meV_per_atom": -188}, "measured": ["Measured on VN (B1, Fm-3m): Sommerfeld coefficient 4.3 mJ/(K²·mol of atoms) (low-temperature specific heat).", "Measured on VN (NaCl type, Fm-3m): band gap 0 eV (a metal, no gap).", "Measured on VN (rock-salt, Fm-3m): cohesive energy 6.25 eV per atom.", "Measured on VN (Fm-3m): cohesive energy 293 kcal/mol.", "Measured on VN (face-centred cubic, Fm-3m): density 6.13 g/cm³.", "Measured on VN (phase not stated): density 6.13 g/cm³ (cubic).", "Measured on VN (Fm-3m): density 6.1 g/cm³ (300 K).", "Measured on VN (Fm-3m): formation enthalpy -217.2 kJ/mol (298 K).", "Measured on VN (B1, Fm-3m): formation enthalpy -217.3 kJ/mol.", "Measured on VN (Fm-3m): volume 8.77 Å³/atom (diffraction).", "Measured on VN (Fm-3m): volume 8.82 Å³/atom (293 K, diffraction).", "Measured on VN (Fm-3m): volume 8.79 Å³/atom (diffraction)."], "notes_on_the_results": {"notes": ["Through its 6 N, V shares faces with 2 V, edges with 6 V, and corners with 12 V (V–N–V 135°).", "Another structure of this formula, a measured one (COD 1557477) in space group Fm-3m, lies 130 meV per atom above the crystal.", "Not all of this formula's structures in our list were calculated, and another may lie nearer to the crystal in energy than the one that is 130 meV per atom higher.", "This formula's usual form at room temperature is the measured one in space group Fm-3m, though that isn't the lowest in this calculation.", "No lower state came from starting with parallel or opposed spins.", "It has no gap, as the valence and conduction bands overlap, by at least 0.59 eV."]}, "run_times": {"relaxation_and_ground_state": ["r²SCAN single point, 8 runs: from 4 s (2 atoms, 9×9×9 k-mesh, spin-polarised) to 11 s (4 atoms, 1,800 k-points, spin-polarised, light settings) on 4 vCPUs, summing to 60 s.", "r²SCAN relaxation, 2 runs (2 atoms): 9 s (6,156 k-points, 6 steps) and 20 s (14,400 k-points, 4 steps) on 4 vCPUs (Intel Xeon).", "r²SCAN single point with band energies, 4 runs (2 atoms, 2,940 k-points): from 5 s (bands at 9 k-points) to 10 s (bands at 2,681 k-points) on 4 vCPUs, summing to 26 s.", "Together these used 7.7 vCPU-minutes."]}}